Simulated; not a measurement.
{"formula": "Mn(PO4)F", "space_group": "P-1", "property": "magnetocrystalline anisotropy and orbital moments", "method": {"name": "r²SCAN with spin–orbit coupling, in the projected form, by second variation, without the spins' canting", "program": "dft", "known_error": "On insulators with first-row d³ or high-spin d⁵ ions in our tests, it missed the measured anisotropy by up to 0.35 meV per magnetic atom. On eight of those in the DFT code, second variation missed by up to 0.13 meV, which was half of that crystal's measured value, and gave the wrong sign for one with a tiny anisotropy. r²SCAN has no unique form for spins that can tilt. On 60 random magnets with small cells, in the DFT code but with older PAW data and coarser k-meshes, the spin–orbit part in its multicollinear form, which we trust less, differed from the projected form's by a median of 21%, and had the other sign for 6."}, "notes": ["The anisotropy is for 0 K, and includes the dipolar energy. We haven't tested the orbital moments against measurements.", "An element's sites are numbered as they come in the structure.", "The remaining notes are on the crystal's structure and ground state.", "In our tests on oxides, the gap in r²SCAN with a U missed measured ones by 0.5 eV on average, and was about as often too wide as too narrow.", "r²SCAN+U can choose the wrong magnetic order, or give one to a crystal that really has none."], "caution": "Some of these results are doubtful; see the notes after them.", "structure": {"cell": {"a": 5.014, "b": 5.062, "c": 7.04, "alpha": 109.58, "beta": 106.96, "gamma": 97.06}, "sites": [["Mn", "1a", 0, 0, 0], ["Mn", "1h", 0.5, 0.5, 0.5], ["P", "2i", 0.0599, 0.3805, 0.7364], ["O", "2i", 0.1458, 0.1658, 0.8395], ["O", "2i", 0.1617, 0.6906, 0.9088], ["O", "2i", 0.2051, 0.3467, 0.569], ["O", "2i", 0.2687, 0.7052, 0.3782], ["F", "2i", 0.3537, 0.183, 0.2323]], "relaxed_in": "r²SCAN+U (U = 1.7 eV on Mn)", "starting_structure": "a calculated one from the Materials Project"}, "values": {"anisotropy_constant_MJ_per_m3": 0.043, "anisotropy_energy_meV_per_magnetic_atom": 0.021, "easy_axis": "[1 −0.67 −0.38]", "hard_axis": "[1 0.67 0.98]", "direction_is_clear_of_the_known_error": false, "spin_magnetisation_T": 0.45, "orbital_moments_μB": {"spins along [1 −0.67 −0.38]": {"Mn1": -0.019, "Mn2": -0.019}, "spins along [0.36 1 −0.22]": {"Mn1": -0.018, "Mn2": -0.018}}}, "ground_state": {"method": "r²SCAN+U", "program": "dft", "energy_above_hull_meV_per_atom": 31, "magnetic_order": "ferromagnetic"}, "notes_on_the_results": {"notes": ["Spin–orbit coupling is added to the collinear state by second variation. In r²SCAN the spin moments within atomic spheres are Mn1 2.48, Mn2 2.43, O2 0.04, O3 0.04 μB. This calculation leaves out the U, so its moments and gap differ from the ground state's. Without spin–orbit coupling, and on a rough k-mesh, the gap is about 0.9 eV.", "The easiest direction comes out as [1 −0.67 −0.38]. Spins along [0.36 1 −0.22] cost 0.0209 meV per magnetic atom more, and along [1 0.67 0.98], the hardest, 0.0421. The barrier between the first two is K = 0.043 MJ/m³. K is less than semilocal functionals usually miss by in an insulator, so which direction is easier isn't settled.", "In meV per magnetic atom, the energy along [0.36 1 −0.22] less that along [1 −0.67 −0.38] is made of +0.0187 from spin–orbit coupling in second variation and +0.0021 from the dipolar fields between the atoms (without a sample's shape). Half the change in each element's spin–orbit energy is Mn +0.0199, P −0.0001, O −0.0002, F −0.0010. That splits what two elements cause together equally between them, and would add up to the first part if second order were exact.", "Orbital moments are means over a site's atoms, projected on orthogonalised (Löwdin) atomic orbitals, in second variation, and positive where parallel to the atom's spin.", "The anisotropy field 2|K|/M would be 0.240 T and the hardness 0.52, but no field, magnetic hardness or energy product is given as a value, since K's sign isn't settled.", "The dipolar part is summed over the spin density of the run without spin–orbit coupling. It leaves out each atom's field on itself, taking an atom to be all the points that lie nearest to it. With touching spheres as the atoms, it would be +0.0024 meV per magnetic atom, in place of +0.0021.", "In its projected form, r²SCAN sees the spin density only along the direction that is being tested, so a tilt of the spins away from that direction has no exchange field. Symmetry lets the spins cant when they lie along some of these directions. The projected form leaves out the energy of that canting, which can exceed the whole anisotropy, and reverse its sign. Second variation in the multicollinear form, which includes canting but can also give an ion a false anisotropy, above all one of spin ½, would make the whole energy along [0.36 1 −0.22] less that along [1 −0.67 −0.38] +0.0213 meV per magnetic atom, in place of +0.0209.", "The finest k-mesh has 896 points, with a smearing of 0.05 eV. The directions are compared by their free energies at that smearing. The PAW data and the cutoff, of 627 eV, are the defaults of the DFT code."]}, "run_times": {"this_property": ["r²SCAN single point (14 atoms, 112 k-points, spin-polarised): 34 s on 4 vCPUs (Intel Xeon).", "NumPy and SciPy, dipolar sum over the spin density: 9 s on 4 vCPUs (Intel Xeon).", "r²SCAN single point with force-theorem magnetic anisotropy, continued from the converged state, 2 runs (14 atoms, 112 k-points, 896-point k-mesh for the non-self-consistent bands, spin-polarised): 5.1 to 7.7 min each on 4 vCPUs (Intel Xeon).", "Together these used 54 vCPU-minutes."]}}